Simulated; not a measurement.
{"formula": "CuTaS3", "space_group": "Pnma", "property": "orbital make-up of the electronic states", "method": {"name": "r²SCAN, with Löwdin's projections of the states", "program": "our DFT code", "known_error": "In our tests on 61 crystals, our DFT code and VASP agreed within 0.05 eV on a centre and 1 point on a share nine times in ten, but another choice of orbitals often changes a share by 10 to 60% of itself, and typically moves a centre by 0.1 eV, or by 0.3 for an early metal's d and 0.7 for a metal's p."}, "notes": ["Our DFT code projects the states on free atoms' orbitals, made orthogonal by Löwdin's method, and our own script averages over energy, so counts and shares are approximate.", "A shell's centre is the mean energy of the middle 80% of its filled states, over all its element's atoms, and its marks are the means around their 10% and 90% points. Its count includes its share of the bonds, so a formally empty shell has one too.", "Energies are from the valence-band top, and states are counted down to −12 eV, or −17 for Ta 5d and S 3p. A shell may have gaps between its marks, so its centre is a mean and needn't be a level. Weight in a distant band can pull a mark far out, and the centre too.", "The shares of the highest filled and the lowest empty state are means over any states that are degenerate with them. Those within 0.3 eV can differ, since a flatter band nearby can outweigh that state.", "The rest of the states lies in shells that aren't named, such as most elements' outer s, or in no orbital, as between the atoms. Most metals' empty p shells aren't projected on, so their neighbours' counts and shares take in part of that weight.", "These states are calculated without spin–orbit coupling, which would split Ta 5d.", "The remaining notes are on the crystal's structure and ground state.", "r²SCAN puts Cu's and Ag's filled d levels too high, so such a compound's gap is typically 0.6 to 1.1 eV too narrow, and can close."], "values": {"filled_shells": {"Cu 3d": {"electrons_per_atom": 9.6, "centre_eV": -2.45, "lower_mark_eV": -4.1, "upper_mark_eV": -0.9}, "Ta 5d": {"electrons_per_atom": 3.7, "centre_eV": null, "lower_mark_eV": null, "upper_mark_eV": -1.1}, "S 3p": {"electrons_per_atom": 4.6, "centre_eV": -3.31, "lower_mark_eV": -5.4, "upper_mark_eV": -0.9}}, "shares_within_0.3_eV_of_the_valence_band_top_percent": {"S 3p": 52, "Cu 3d": 32, "Ta 5d": 13, "the rest": 3}, "shares_within_0.3_eV_of_the_conduction_band_bottom_percent": {"Ta 5d": 60, "S 3p": 26, "Cu 3d": 6, "the rest": 8}, "shares_of_the_highest_filled_state_percent": {"S 3p": 59, "Cu 3d": 29, "Ta 5d": 8, "the rest": 3}, "shares_of_the_lowest_empty_state_percent": {"Ta 5d": 60, "S 3p": 28, "Cu 3d": 4, "the rest": 9}}, "structure": {"cell": {"a": 9.555, "b": 3.509, "c": 11.871}, "sites": [["Cu", "4c", 0.2289, 0.25, 0.2138], ["Ta", "4c", 0.3937, 0.25, 0.8679], ["S", "4c", 0.2765, 0.25, 0.4011], ["S", "4c", 0.4196, 0.25, 0.0985], ["S", "4c", 0.4164, 0.25, 0.6765]], "relaxed_in": "r²SCAN", "starting_structure": "a measured one from the Crystallography Open Database"}, "ground_state": {"method": "r²SCAN", "program": "our DFT code", "energy_above_hull_meV_per_atom": 0, "magnetic_order": "none"}, "notes_on_the_results": {"notes": ["Part of Ta 5d lies far down, among the s bands, which pull its lower mark down to −10.1 eV, and can pull its centre too, which comes out at −3.90 eV, so neither is given as a value."]}, "run_times": {"this_property": ["Our DFT code, r²SCAN single point with density of states (20 atoms, 72 k-points, 480-point k-mesh for the density of states): 47 s on 16 vCPUs (Intel Xeon)."]}}